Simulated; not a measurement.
{"formula": "Rb5AuO2Se", "space_group": "P4/mmm", "property": "orbital make-up of the electronic states", "method": {"name": "r²SCAN+rVV10, with Löwdin's projections of the states", "program": "our DFT code", "known_error": "In our tests on 61 crystals, our DFT code and VASP agreed within 0.05 eV on a centre and 1 point on a share nine times in ten, but another choice of orbitals often changes a share by 10 to 60% of itself, and typically moves a centre by 0.1 eV, or by 0.3 for an early metal's d and 0.7 for a metal's p."}, "notes": ["Our DFT code projects the states on free atoms' orbitals, made orthogonal by Löwdin's method, and our own script averages over energy, so counts and shares are approximate.", "A shell's centre is the mean energy of the middle 80% of its filled states, over all its element's atoms, and its marks are the means around their 10% and 90% points. Its count includes its share of the bonds, so a formally empty shell has one too.", "What a shell has below the lowest energy that is counted, as in the 2s bands of N, O and F, is left out, so its count can be short.", "Energies are from the valence-band top, and states are counted down to −12 eV, or −17 for Rb 4p. A shell may have gaps between its marks, so its centre is a mean and needn't be a level. Weight in a distant band can pull a mark far out, and the centre too.", "The shares of the highest filled and the lowest empty state are means over any states that are degenerate with them. Those within 0.3 eV can differ, since a flatter band nearby can outweigh that state.", "These states are calculated without spin–orbit coupling, which would split Au 5d, Rb 4p and Se 4p.", "The remaining notes are on the crystal's structure and ground state.", "In our tests on compounds of Rh, Ir, Pd, Pt or Au with oxygen or a halogen, the gap in r²SCAN+rVV10 was typically 30 to 50% narrower than HSE06's, which may itself be too wide.", "With spin–orbit coupling a gap in r²SCAN+rVV10 is usually too narrow, so it needn't be nearer the real one than the gap without."], "caution": "Some of these results are doubtful; see the notes after them.", "structure": {"cell": {"a": 5.518, "c": 9.347}, "sites": [["Rb", "1a", 0, 0, 0], ["Rb", "4i", 0, 0.5, 0.2538], ["Au", "1b", 0, 0, 0.5], ["O", "2g", 0, 0, 0.2863], ["Se", "1c", 0.5, 0.5, 0]], "relaxed_in": "r²SCAN+rVV10", "starting_structure": "a calculated one from the Alexandria database"}, "values": {"filled_shells": {"Rb 4p": {"electrons_per_atom": 6.0, "centre_eV": -11.38, "lower_mark_eV": -11.9, "upper_mark_eV": -11.0}, "Au 5d": {"electrons_per_atom": 9.4, "centre_eV": -3.51, "lower_mark_eV": -4.6, "upper_mark_eV": -1.4}, "O 2p": {"electrons_per_atom": 5.3, "centre_eV": -1.91, "lower_mark_eV": -4.7, "upper_mark_eV": -0.2}, "Se 4p": {"electrons_per_atom": 5.4, "centre_eV": -1.17, "lower_mark_eV": -1.3, "upper_mark_eV": -1.0}}, "shares_within_0.3_eV_of_the_valence_band_top_percent": {"O 2p": 72, "Au 5d": 23, "the rest": 4}, "shares_within_0.3_eV_of_the_conduction_band_bottom_percent": {"O 2p": 6, "Se 4p": 3, "Au 5d": 1, "the rest": 90}, "shares_of_the_highest_filled_state_percent": {"O 2p": 75, "Au 5d": 22, "the rest": 3}, "shares_of_the_lowest_empty_state_percent": {"O 2p": 7, "the rest": 93}}, "ground_state": {"method": "r²SCAN+rVV10", "program": "our DFT code", "energy_above_hull_meV_per_atom": 1, "magnetic_order": "none"}, "notes_on_the_results": {"notes": ["The highest energy at which Rb 4p holds most of the states is −10.92 eV, with no empty range between that and the next filled states.", "The rest of the states lies in shells that aren't named, such as most elements' outer s, or in no orbital, as between the atoms. At the conduction-band bottom it is so large that the named shells are a poor description. Most metals' empty p shells aren't projected on, so their neighbours' counts and shares take in part of that weight."]}, "run_times": {"this_property": ["Our DFT code, r²SCAN+rVV10 single point with density of states (9 atoms, 75 k-points, 600-point k-mesh for the density of states): 9 s on 16 vCPUs (AMD EPYC)."]}}